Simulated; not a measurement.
{"series": "Ions by the loss of X from MoMeX, in the gas", "what_changes": "the ligand X", "about": "These values are gathered from the members' own records, and the series may have further members that aren't given here. A pair of members is compared in the methods that have both. The methods disagree on it if two put it in opposite orders, each by more than any stated margin, and it's otherwise too close to tell if one is within that margin. Signs are counted likewise. A percentage is null where the mean size is within the margin. Agreement between methods doesn't show that they're right.", "quantities": [{"quantity": "the threshold at 0 K of dissociative attachment, with the electron on what is lost, in eV", "methods_and_checks": ["A threshold is the least energy that an electron has to bring for the parts at rest, with no barrier or resonance calculated, and a negative one means that the step gives out energy. Single points in PySCF, in a triple-zeta basis with diffuse functions (quadruple zeta for CCSD(T)), on ωB97X-D3(BJ) structures, with a shared spin–orbit shift and, unless the value is vertical, zero-point energy. A member may never have been made. Each ion has the lowest form that any start reached. Other isomers weren't searched for, and may lie lower. Thresholds of attachment aren't checked against measurements."], "members": [{"member": "e⁻ + MoCpMe → MoMe + Cp⁻ (X = Cp)", "ωB97M-V": 1.55, "PBE0-D3(BJ)": 1.41, "r²SCAN-D4": 1.29, "B2GP-PLYP-D3(BJ)": 1.7, "CCSD(T)": 1.66}, {"member": "e⁻ + MoMe2 → MoMe + CH3⁻ (X = Me)", "ωB97M-V": 2.3, "PBE0-D3(BJ)": 2.36, "r²SCAN-D4": 2.33, "B2GP-PLYP-D3(BJ)": 2.37, "CCSD(T)": 2.25}, {"member": "e⁻ + MoMeF → MoMe + F⁻ (X = F)", "ωB97M-V": 1.89, "PBE0-D3(BJ)": 1.81, "r²SCAN-D4": 1.9, "B2GP-PLYP-D3(BJ)": 1.82, "CCSD(T)": 1.81}, {"member": "e⁻ + MoMeCl → MoMe + Cl⁻ (X = Cl)", "ωB97M-V": 0.51, "PBE0-D3(BJ)": 0.48, "r²SCAN-D4": 0.48, "B2GP-PLYP-D3(BJ)": 0.55, "CCSD(T)": 0.48}], "agreement": {"margin": 0.05, "all methods": {"on_each_member's_sign": {"agree": 4, "disagree": 0}, "on_each_pair's_order": {"agree": 6, "disagree": 0}}, "PBE0-D3(BJ) against ωB97M-V": {"on_each_member's_sign": {"agree": 4, "disagree": 0}, "on_each_pair's_order": {"agree": 6, "disagree": 0}, "mean_difference": -0.0475, "mean_absolute_difference_as_percent_of_the_mean_size": 5.0, "mean_absolute_difference_in_changes_between_members_as_percent_of_their_mean_size": 11.4}, "r²SCAN-D4 against ωB97M-V": {"on_each_member's_sign": {"agree": 4, "disagree": 0}, "on_each_pair's_order": {"agree": 6, "disagree": 0}, "mean_difference": -0.0625, "mean_absolute_difference_as_percent_of_the_mean_size": 5.3, "mean_absolute_difference_in_changes_between_members_as_percent_of_their_mean_size": 15.9}, "B2GP-PLYP-D3(BJ) against ωB97M-V": {"on_each_member's_sign": {"agree": 4, "disagree": 0}, "on_each_pair's_order": {"agree": 6, "disagree": 0}, "mean_difference": 0.0475, "mean_absolute_difference_as_percent_of_the_mean_size": 5.3, "mean_absolute_difference_in_changes_between_members_as_percent_of_their_mean_size": 12.1}, "CCSD(T) against ωB97M-V": {"on_each_member's_sign": {"agree": 4, "disagree": 0}, "on_each_pair's_order": {"agree": 6, "disagree": 0}, "mean_difference": -0.0125, "mean_absolute_difference_as_percent_of_the_mean_size": 4.3, "mean_absolute_difference_in_changes_between_members_as_percent_of_their_mean_size": 10.3}}}, {"quantity": "the threshold at 0 K of dissociative ionisation, in eV", "methods_and_checks": ["A threshold is the least energy that an electron has to bring for the parts at rest, with no barrier or resonance calculated, and a negative one means that the step gives out energy. Single points in PySCF, in a triple-zeta basis with diffuse functions (quadruple zeta for CCSD(T)), on ωB97X-D3(BJ) structures, with a shared spin–orbit shift and, unless the value is vertical, zero-point energy. A member may never have been made. Each ion has the lowest form that any start reached. Other isomers weren't searched for, and may lie lower. The check that follows covers only the members that are marked as within it. On 16 measured thresholds of dissociative ionisation (of halomethanes, three hydrides and three carbonyls), ωB97M-V is off by a mean of 0.25 eV (2.1%), which passes the limit of 3% that was set beforehand, as do its trends."], "members": [{"member": "e⁻ + MoCpMe → MoMe⁺ + Cp + 2 e⁻ (X = Cp)", "note": "CCSD(T) is unsure, since its triples move it by 0.65 eV for this value.", "ωB97M-V": 10.49, "PBE0-D3(BJ)": 10.49, "r²SCAN-D4": 10.52, "B2GP-PLYP-D3(BJ)": 10.79, "CCSD(T)": 10.84}, {"member": "e⁻ + MoMe2 → MoMe⁺ + CH3 + 2 e⁻ (X = Me)", "ωB97M-V": 9.51, "PBE0-D3(BJ)": 9.63, "r²SCAN-D4": 9.75, "B2GP-PLYP-D3(BJ)": 9.57, "CCSD(T)": 9.66}, {"member": "e⁻ + MoMeF → MoMe⁺ + F + 2 e⁻ (X = F)", "ωB97M-V": 12.38, "PBE0-D3(BJ)": 12.38, "r²SCAN-D4": 12.74, "B2GP-PLYP-D3(BJ)": 12.42, "CCSD(T)": 12.52}, {"member": "e⁻ + MoMeCl → MoMe⁺ + Cl + 2 e⁻ (X = Cl)", "ωB97M-V": 11.26, "PBE0-D3(BJ)": 11.35, "r²SCAN-D4": 11.6, "B2GP-PLYP-D3(BJ)": 11.31, "CCSD(T)": 11.36}], "agreement": {"margin": 0.05, "all methods": {"on_each_member's_sign": {"agree": 4, "disagree": 0}, "on_each_pair's_order": {"agree": 6, "disagree": 0}}, "PBE0-D3(BJ) against ωB97M-V": {"on_each_member's_sign": {"agree": 4, "disagree": 0}, "on_each_pair's_order": {"agree": 6, "disagree": 0}, "mean_difference": 0.0525, "mean_absolute_difference_as_percent_of_the_mean_size": 0.5, "mean_absolute_difference_in_changes_between_members_as_percent_of_their_mean_size": 4.8}, "r²SCAN-D4 against ωB97M-V": {"on_each_member's_sign": {"agree": 4, "disagree": 0}, "on_each_pair's_order": {"agree": 6, "disagree": 0}, "mean_difference": 0.242, "mean_absolute_difference_as_percent_of_the_mean_size": 2.2, "mean_absolute_difference_in_changes_between_members_as_percent_of_their_mean_size": 11.6}, "B2GP-PLYP-D3(BJ) against ωB97M-V": {"on_each_member's_sign": {"agree": 4, "disagree": 0}, "on_each_pair's_order": {"agree": 6, "disagree": 0}, "mean_difference": 0.112, "mean_absolute_difference_as_percent_of_the_mean_size": 1.0, "mean_absolute_difference_in_changes_between_members_as_percent_of_their_mean_size": 8.4}, "CCSD(T) against ωB97M-V": {"on_each_member's_sign": {"agree": 4, "disagree": 0}, "on_each_pair's_order": {"agree": 6, "disagree": 0}, "mean_difference": 0.185, "mean_absolute_difference_as_percent_of_the_mean_size": 1.7, "mean_absolute_difference_in_changes_between_members_as_percent_of_their_mean_size": 8.1}}}, {"quantity": "the threshold at 0 K of dissociative attachment, with the electron on what remains, in eV", "methods_and_checks": ["A threshold is the least energy that an electron has to bring for the parts at rest, with no barrier or resonance calculated, and a negative one means that the step gives out energy. Single points in PySCF, in a triple-zeta basis with diffuse functions (quadruple zeta for CCSD(T)), on ωB97X-D3(BJ) structures, with a shared spin–orbit shift and, unless the value is vertical, zero-point energy. A member may never have been made. Each ion has the lowest form that any start reached. Other isomers weren't searched for, and may lie lower. Thresholds of attachment aren't checked against measurements."], "members": [{"member": "e⁻ + MoCpMe → MoMe⁻ + Cp (X = Cp)", "note": "In the reference determinant of B2GP-PLYP-D3(BJ), MoMe⁻ is a mixture of spins (⟨S²⟩ is 6.60, against 6.00 for a pure quintet), which makes B2GP-PLYP-D3(BJ) less sure.", "ωB97M-V": 2.75, "PBE0-D3(BJ)": 2.79, "r²SCAN-D4": 2.62, "B2GP-PLYP-D3(BJ)": 3.09, "CCSD(T)": 2.85}, {"member": "e⁻ + MoMe2 → MoMe⁻ + CH3 (X = Me)", "note": "In the reference determinant of B2GP-PLYP-D3(BJ), MoMe⁻ is a mixture of spins (⟨S²⟩ is 6.60, against 6.00 for a pure quintet), which makes B2GP-PLYP-D3(BJ) less sure.", "ωB97M-V": 1.77, "PBE0-D3(BJ)": 1.93, "r²SCAN-D4": 1.85, "B2GP-PLYP-D3(BJ)": 1.87, "CCSD(T)": 1.67}, {"member": "e⁻ + MoMeF → MoMe⁻ + F (X = F)", "note": "In the reference determinant of B2GP-PLYP-D3(BJ), MoMe⁻ is a mixture of spins (⟨S²⟩ is 6.60, against 6.00 for a pure quintet), which makes B2GP-PLYP-D3(BJ) less sure.", "ωB97M-V": 4.64, "PBE0-D3(BJ)": 4.68, "r²SCAN-D4": 4.83, "B2GP-PLYP-D3(BJ)": 4.72, "CCSD(T)": 4.52}, {"member": "e⁻ + MoMeCl → MoMe⁻ + Cl (X = Cl)", "note": "In the reference determinant of B2GP-PLYP-D3(BJ), MoMe⁻ is a mixture of spins (⟨S²⟩ is 6.60, against 6.00 for a pure quintet), which makes B2GP-PLYP-D3(BJ) less sure.", "ωB97M-V": 3.52, "PBE0-D3(BJ)": 3.64, "r²SCAN-D4": 3.69, "B2GP-PLYP-D3(BJ)": 3.61, "CCSD(T)": 3.37}], "agreement": {"margin": 0.05, "all methods": {"on_each_member's_sign": {"agree": 4, "disagree": 0}, "on_each_pair's_order": {"agree": 6, "disagree": 0}}, "PBE0-D3(BJ) against ωB97M-V": {"on_each_member's_sign": {"agree": 4, "disagree": 0}, "on_each_pair's_order": {"agree": 6, "disagree": 0}, "mean_difference": 0.09, "mean_absolute_difference_as_percent_of_the_mean_size": 2.8, "mean_absolute_difference_in_changes_between_members_as_percent_of_their_mean_size": 4.7}, "r²SCAN-D4 against ωB97M-V": {"on_each_member's_sign": {"agree": 4, "disagree": 0}, "on_each_pair's_order": {"agree": 6, "disagree": 0}, "mean_difference": 0.0775, "mean_absolute_difference_as_percent_of_the_mean_size": 4.5, "mean_absolute_difference_in_changes_between_members_as_percent_of_their_mean_size": 11.2}, "B2GP-PLYP-D3(BJ) against ωB97M-V": {"on_each_member's_sign": {"agree": 4, "disagree": 0}, "on_each_pair's_order": {"agree": 6, "disagree": 0}, "mean_difference": 0.152, "mean_absolute_difference_as_percent_of_the_mean_size": 4.8, "mean_absolute_difference_in_changes_between_members_as_percent_of_their_mean_size": 8.4}, "CCSD(T) against ωB97M-V": {"on_each_member's_sign": {"agree": 4, "disagree": 0}, "on_each_pair's_order": {"agree": 6, "disagree": 0}, "mean_difference": -0.0675, "mean_absolute_difference_as_percent_of_the_mean_size": 3.7, "mean_absolute_difference_in_changes_between_members_as_percent_of_their_mean_size": 8.2}}}]}